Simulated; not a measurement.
{"material": "amorphous B₄₉Ge₃₉Si₁₂ oxide", "family": "silicate glasses and oxynitrides", "design": {"base": "B", "second": "Ge", "second_percent": 39, "third": "Si", "third_percent": 12, "fourth": null, "fourth_percent": 0, "nitrogen": 0}, "nominal_atomic_percent": {"B": 17.79, "Ge": 14.16, "O": 63.7, "Si": 4.36}, "method": "One cell of this glass, which learned potentials quenched from the melt and DFT then relaxed. One cell's values scatter about the glass's. Springs kept the hot anions from pairing. So fast a quench leaves more disorder than a real glass has, and the composition may really crystallise or unmix. VASP then calculated the cells in r²SCAN+rVV10 at one k-point, without spin. A cell counts as relaxed if no force is over 0.15 eV/Å. A learned potential proposes how the ions follow a strain or a field, and directions in which it slides are pinned. That can leave one cell's modulus a fifth too high. The moduli are Voigt's averages, an upper bound. Neighbours are counted within 1.32 times the cation's usual distance to its three nearest anions, and their means are over the cations. The mean bond length averages each kind of bond's median. The formation energy is from the elements' crystals and molecules, whose runs had their own cutoff and k-meshes, with no correction. The electrons' responses are plain r²SCAN's. The spectrum is of independent electrons on a finer mesh, with the empty bands raised by HSE06's shift. Tauc's line is fitted where α is 30,000 to 200,000 per cm, and no gap is given where it ends well below the cells' lowest transitions. The index is at 633 nm, from ε∞ in a finite field, with that spectrum's dispersion.", "check_against_measurements": {"summary": "Against measurements on dense films and bulk glasses of oxides and oxynitrides, this method's mean error, and its root-mean-square error in a change, were: density 1% low and 5% (45 cases); Young's modulus 18% low and 21% (29 cases); index 1% high and 3% (34 cases); dielectric constant κ 3% low and 37% (76 cases); Tauc gap 13% low and 23% (31 cases, and 1 with no value). Over amorphous materials of all sorts, they were 1% high and 2% for 50 bond lengths, and 1% high and 13% for 53 coordination numbers. No formation energy or thermal conductivity was compared.", "properties": {"density": {"bar": "met", "least_change_taken_as_resolved": "12%"}, "Young's modulus": {"bar": "missed, with an error in a change of 21% (23% among films), against a bar of 11% and 64% for predicting no change", "least_change_taken_as_resolved": "26%"}, "refractive index": {"bar": "missed, with an error in a change of 4.1% among films, against a bar of 3.5% and 19% for predicting no change", "least_change_taken_as_resolved": "7%"}, "dielectric constant κ": {"bar": "missed, with an error in a change of 37% (45% among films), against a bar of 15% and 90% for predicting no change", "least_change_taken_as_resolved": "57%"}, "Tauc gap": {"bar": "missed, with an error in a change of 23%, against a bar of 9% and 39% for predicting no change", "least_change_taken_as_resolved": "26%"}, "mean bond length": {"bar": "missed, with an error in a change of 2.7% among films, against a bar of 2% and 22% for predicting no change", "least_change_taken_as_resolved": "4%"}, "mean coordination number": {"bar": "missed, with an error in a change of 13% (15% among films), against a bar of 10% and 69% for predicting no change", "least_change_taken_as_resolved": "17%"}}}, "atoms_in_the_cell": {"B": 18, "Ge": 14, "O": 65, "Si": 5}, "density_g_per_cm3": 2.72, "youngs_modulus_gpa": 43.908, "mean_coordination": 3.595, "mean_bond_length_angstrom": 1.579, "formation_energy_ev_per_atom": -2.238, "static_dielectric_constant": 4.666, "refractive_index": 1.534, "tauc_gap_ev": 5.847, "bulk_modulus_gpa": 28.878, "shear_modulus_gpa": 17.611, "electronic_dielectric_constant": 2.32, "hse06_gap_between_levels_at_gamma_ev": 5.649, "failures": [], "structure_from_the_learned_potential": {"cubic_cell_side_angstrom": 11.382, "positions_angstrom": {"B": [[7.042, 2.798, 0.885], [0.901, 5.353, 3.359], [5.009, 8.534, 3.196], [0.021, 9.334, 1.165], [0.837, 1.201, 2.076], [9.552, 7.784, 7.729], [10.934, 5.735, 10.543], [2.775, 8.001, 6.826], [9.338, 2.763, 5.926], [9.461, 4.776, 0.88], [7.363, 7.841, 8.95], [1.032, 7.881, 2.648], [3.886, 2.175, 5.186], [8.732, 0.781, 7.595], [5.743, 9.602, 1.057], [3.8, 6.134, 11.099], [1.535, 10.508, 10.954], [8.321, 6.073, 4.506]], "Ge": [[4.014, 9.05, 10.427], [6.336, 0.555, 2.569], [0.5, 1.695, 10.749], [5.002, 11.166, 5.363], [2.753, 8.996, 4.424], [8.75, 1.227, 10.438], [2.046, 5.598, 7.008], [3.394, 4.693, 4.442], [9.567, 3.962, 3.412], [8.634, 10.086, 1.499], [10.318, 11.171, 3.457], [10.229, 5.501, 6.46], [8.716, 7.168, 11.182], [4.857, 4.448, 1.682]], "O": [[7.033, 2.034, 2.041], [3.8, 7.33, 10.441], [9.3, 3.682, 1.718], [2.298, 4.34, 8.171], [1.889, 4.425, 3.553], [4.708, 0.581, 1.874], [8.148, 9.354, 5.433], [5.689, 10.317, 6.723], [3.144, 5.912, 5.661], [6.738, 10.47, 1.574], [8.912, 11.305, 0.161], [9.484, 6.403, 5.16], [6.28, 0.373, 4.291], [9.177, 10.896, 7.35], [9.807, 6.438, 7.858], [9.662, 2.641, 4.565], [2.172, 1.057, 1.882], [1.526, 3.026, 10.343], [5.514, 9.655, 11.122], [7.677, 2.468, 11.104], [0.538, 5.306, 6.165], [8.152, 4.848, 3.942], [4.793, 4.834, 3.405], [5.968, 9.065, 4.017], [1.54, 0.329, 10.317], [7.341, 6.995, 4.404], [10.498, 10.493, 5.035], [6.355, 3.992, 0.906], [10.488, 4.711, 11.36], [1.268, 6.673, 3.21], [8.623, 5.857, 0.979], [3.715, 1.925, 3.85], [8.848, 1.666, 6.542], [4.115, 9.711, 8.826], [7.373, 7.02, 10.041], [6.185, 8.19, 8.359], [10.98, 4.997, 3.28], [2.642, 9.761, 11.201], [1.481, 9.05, 3.223], [10.35, 1.829, 9.953], [4.115, 8.264, 6.711], [5.065, 8.729, 1.837], [10.245, 8.577, 6.856], [3.778, 3.077, 1.464], [8.352, 8.8, 2.808], [0.04, 1.628, 1.071], [0.338, 10.059, 0.08], [3.594, 10.518, 4.522], [4.349, 1.253, 6.061], [10.518, 9.961, 2.055], [8.626, 8.815, 0.252], [3.923, 7.899, 3.702], [0.409, 8.049, 1.436], [2.243, 7.167, 7.777], [0.673, 5.526, 9.811], [8.709, 0.041, 2.848], [3.154, 5.055, 10.569], [8.138, 1.074, 8.79], [3.606, 3.418, 5.633], [1.936, 8.544, 5.889], [4.439, 5.964, 0.915], [10.3, 6.933, 10.455], [8.518, 8.344, 8.417], [9.504, 3.921, 6.638], [0.296, 0.851, 3.291]], "Si": [[7.53, 8.59, 4.152], [9.503, 9.856, 6.165], [3.594, 1.685, 2.267], [1.9, 4.465, 9.747], [5.088, 9.136, 7.658]]}}, "structure_relaxed_by_dft": {"cubic_cell_side_angstrom": 11.345, "positions_angstrom": {"B": [[7.056, 2.844, 0.899], [0.883, 5.287, 3.363], [4.931, 8.547, 3.138], [11.305, 9.389, 1.303], [0.888, 1.238, 2.104], [9.503, 7.698, 7.65], [10.937, 5.675, 10.423], [2.744, 7.99, 6.806], [9.258, 2.66, 5.844], [9.489, 4.74, 0.835], [7.306, 7.813, 8.961], [0.93, 7.848, 2.684], [3.898, 2.205, 5.229], [8.637, 0.741, 7.588], [5.68, 9.66, 1.016], [3.828, 6.103, 11.055], [1.554, 10.477, 11.016], [8.259, 6.002, 4.424]], "Ge": [[3.978, 9.01, 10.376], [6.499, 0.562, 2.631], [0.567, 1.687, 10.713], [4.99, 11.148, 5.367], [2.711, 9.0, 4.413], [8.752, 1.253, 10.425], [2.056, 5.583, 6.951], [3.41, 4.687, 4.417], [9.502, 3.855, 3.357], [8.594, 10.038, 1.472], [10.179, 11.292, 3.497], [10.204, 5.437, 6.337], [8.774, 7.164, 11.152], [4.87, 4.429, 1.677]], "O": [[7.006, 2.125, 2.083], [3.842, 7.284, 10.371], [9.3, 3.629, 1.648], [2.364, 4.318, 8.091], [1.925, 4.403, 3.495], [4.805, 0.548, 1.991], [8.102, 9.262, 5.353], [5.673, 10.276, 6.722], [3.123, 5.949, 5.591], [6.736, 10.459, 1.506], [8.924, 11.329, 0.223], [9.418, 6.363, 5.077], [6.314, 0.379, 4.357], [9.006, 10.792, 7.357], [9.776, 6.35, 7.75], [9.514, 2.474, 4.464], [2.225, 1.002, 1.98], [1.599, 2.984, 10.234], [5.458, 9.705, 11.038], [7.68, 2.488, 11.081], [0.56, 5.252, 6.093], [8.101, 4.758, 3.89], [4.825, 4.818, 3.404], [5.905, 9.03, 3.976], [1.604, 0.302, 10.32], [7.267, 6.916, 4.313], [10.362, 10.592, 5.065], [6.383, 4.052, 0.893], [10.489, 4.651, 11.247], [1.163, 6.628, 3.216], [8.703, 5.857, 0.998], [3.758, 1.98, 3.884], [8.764, 1.604, 6.515], [4.019, 9.675, 8.773], [7.332, 7.09, 10.126], [6.115, 8.171, 8.398], [10.941, 4.846, 3.35], [2.576, 9.604, 11.196], [1.4, 9.022, 3.251], [10.371, 1.786, 9.919], [4.092, 8.231, 6.671], [4.972, 8.799, 1.789], [10.185, 8.536, 6.799], [3.837, 3.019, 1.465], [8.235, 8.718, 2.708], [0.158, 1.74, 1.08], [0.375, 10.198, 0.321], [3.568, 10.519, 4.523], [4.348, 1.267, 6.097], [10.397, 10.003, 2.195], [8.905, 8.823, 0.215], [3.844, 7.899, 3.639], [0.252, 8.061, 1.503], [2.214, 7.141, 7.748], [0.735, 5.483, 9.724], [8.53, 0.066, 2.867], [3.211, 5.008, 10.516], [8.102, 1.092, 8.794], [3.607, 3.456, 5.662], [1.9, 8.561, 5.89], [4.421, 5.955, 0.936], [10.287, 6.862, 10.309], [8.454, 8.218, 8.342], [9.502, 3.843, 6.485], [0.252, 0.926, 3.293]], "Si": [[7.453, 8.514, 4.082], [9.404, 9.814, 6.139], [3.664, 1.643, 2.317], [1.973, 4.43, 9.668], [5.043, 9.103, 7.642]]}}, "run_times": ["melt and quench on the learned potential PET-MAD-S 1.6 (with VASP's single points, to correct its pressure), 6 runs (99 to 102 atoms): 7,743 to 10,690 s each on 4 vCPUs (AMD EPYC).", "r²SCAN+rVV10 relaxation in VASP, 6 runs (99 to 102 atoms): 520 to 2,666 s each on 16 vCPUs (AMD EPYC, Intel Xeon).", "r²SCAN response to a field in VASP, 4 runs (99 to 102 atoms): 1,178 to 3,291 s each on 16 vCPUs (AMD EPYC, Intel Xeon).", "r²SCAN response to a field in VASP (again, by damped steps, as the Born charges had missed their sum rule) (99 atoms): 3,866 s on 16 vCPUs (AMD EPYC).", "r²SCAN+rVV10 force constants in VASP, 4 runs (99 to 102 atoms): 1,323 to 1,809 s each on 16 vCPUs (AMD EPYC).", "r²SCAN+rVV10 elastic constants in VASP, 6 runs (99 to 102 atoms): 1,653 to 2,664 s each on 16 vCPUs (AMD EPYC, Intel Xeon).", "HSE06 levels in VASP, 4 runs (99 to 102 atoms): 159 to 338 s each on 16 vCPUs (AMD EPYC, Intel Xeon).", "r²SCAN optical spectrum in VASP, 4 runs (99 to 102 atoms): 500 to 818 s each on 16 vCPUs (AMD EPYC, Intel Xeon)."]}